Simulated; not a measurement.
{"formula": "GdYO2Br2", "space_group": "P4mm", "property": "effective masses", "method": {"name": "r²SCAN+rVV10 without spin–orbit coupling or phonons, as the bare bands' conductivity masses, averaged over each edge's carriers at 300 K", "program": "The DFT code and BoltzTraP2 26.3.1"}, "notes": ["A carrier's mass is the harmonic mean over directions.", "The distance to the next band is the least at one k-point, among the states within 0.1 eV of the edge.", "Spin–orbit coupling on its heavy atoms can change the masses markedly.", "The moments are held in their order, which a real crystal may have lost at 300 K. Another order, even of nearly the same energy, can halve or double a heavy mass.", "Values are capped at 50 mₑ. A heavier mass is only rough, and the interpolation's noise can make it far too light.", "The remaining notes are on the crystal's structure and ground state.", "The gap in r²SCAN+rVV10 is typically 20 to 30% too narrow, by our tests.", "r²SCAN+rVV10 can choose the wrong magnetic order, or give one to a crystal that really has none."], "caution": "Some of these results are doubtful; see the notes after them.", "structure": {"cell": {"a": 3.857, "c": 8.168}, "sites": [["Gd", "1a", 0, 0, 0], ["Y", "1b", 0.5, 0.5, 0.2802], ["O", "2c", 0.5, 0, 0.1438], ["Br", "1a", 0, 0, 0.479], ["Br", "1b", 0.5, 0.5, 0.804]], "relaxed_in": "r²SCAN+rVV10", "starting_structure": "a calculated one from the Open Quantum Materials Database"}, "values": {"electron_mass_mₑ": "over 50", "electron_masses_by_direction_mₑ": {"in the ab plane": "over 50", "along c": "over 50"}, "electron_density_of_states_mass_mₑ": 26, "effective_density_of_conduction_states_at_300_K_per_cm3": 3.3e+21, "distance_to_the_next_conduction_band_of_its_spin_eV": 0.0, "hole_mass_mₑ": 1.8, "hole_masses_by_direction_mₑ": {"in the ab plane": 2.2, "along c": 1.2}, "hole_density_of_states_mass_mₑ": 1.9, "effective_density_of_valence_states_at_300_K_per_cm3": 6.5e+19, "distance_to_the_next_valence_band_of_its_spin_eV": 0.05}, "ground_state": {"method": "r²SCAN+rVV10", "program": "dft", "energy_above_hull_meV_per_atom": 1, "magnetic_order": "antiferromagnetic"}, "notes_on_the_results": {"notes": ["Electrons: 61 mₑ in the ab plane and 70 along c, with a harmonic mean of 64. Their density-of-states mass, with all bands and valleys, is 25.8 mₑ. At the edge's own wavevector, the next band of its spin lies 0.05 eV higher. Among the states within 0.1 eV of the edge, that vertical distance falls to zero.", "HSE06 puts a band edge in another valley, so the masses may differ from these.", "The conduction bottom is probably gadolinium's empty 4f level, as it chiefly was in 161 of the 162 similar crystals with such heavy electrons whose edges we analysed. The electrons' masses then depend strongly on where that level falls, and in one repeat a second code's was nearly three times as heavy.", "The magnetic cell is twice as large as the crystal's primitive cell. That folds the bands, so the next band can be the same one, brought from another wavevector."], "on_the_method": {"known_error": "We have no test on magnets or on bands as narrow as its electrons', whose masses depend strongly on the functional, and whose real carriers often hop as small polarons."}}, "run_times": {"this_property": ["r²SCAN+rVV10 single point with band energies, 6 runs (12 atoms, 150 k-points, spin-polarised): from 10 s (bands at 11 k-points) to 82 s (bands at 320 k-points) on 16 vCPUs, summing to 4.2 min.", "BoltzTraP2, band interpolation and Boltzmann transport (12 atoms, 24 bands, 327 irreducible k-points): 18 s on 4 vCPUs (AMD EPYC).", "Together these used 68 vCPU-minutes."]}}